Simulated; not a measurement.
{"formula": "LiCa4B3N6", "space_group": "Im-3m", "property": "Seebeck coefficient against doping and temperature", "of": {"carriers": "holes"}, "method": {"name": "Boltzmann equation at a constant relaxation time, on r²SCAN's bands with spin–orbit coupling", "program": "The DFT code and BoltzTraP2 26.3.1", "known_error": "In our only tests with gaps over 1 eV in r²SCAN, on three oxides and TiCoSb, whose gaps reach 2.2 eV, it fell short of all 14 measured coefficients, typically by a third."}, "notes": ["BoltzTraP2 interpolated the bands from 51 k-points that symmetry leaves distinct, and misses further points near the edges by about 1 meV.", "Each mass is that of one parabolic band with as many holes and the same conductivity or Seebeck coefficient.", "While one sign of carrier conducts, the coefficient depends on how the relaxation time changes with energy, and not on its length. The second set of values has scattering in proportion to the density of states, which in doped crystals missed measurements by more, nearly always falling short, and sometimes had the wrong sign.", "The highest power factor is sought among the dopings of 10¹⁷ to 10²¹ per cm³ that give the coefficient the carriers' own sign, and leave the Fermi level within 0.5 eV of the gap.", "Doping only moves the Fermi level in the static crystal's bands, which is crude at 10²¹ per cm³. Phonon drag and polarons are left out, and whether the crystal can be so doped or so heated isn't calculated.", "The remaining notes are on the crystal's structure and ground state.", "The gap in r²SCAN is typically 20 to 30% too narrow, by our tests."], "structure": {"cell": {"a": 7.085}, "sites": [["Li", "2a", 0, 0, 0], ["Ca", "8c", 0.25, 0.25, 0.25], ["B", "6b", 0, 0.5, 0.5], ["N", "12e", 0.312, 0, 0]], "relaxed_in": "r²SCAN", "starting_structure": "a measured one from the Crystallography Open Database"}, "values": {"net_doping_per_cm3": [1e+18, 1e+19, 1e+20, 1e+21], "seebeck_coefficient_microvolt_per_K": {"300 K": [564, 367, 181, 54], "600 K": [657, 459, 266, 103], "900 K": [713, 514, 319, 142]}, "seebeck_coefficient_with_scattering_by_density_of_states_microvolt_per_K": {"300 K": [502, 307, 134, 25], "600 K": [599, 401, 210, 56], "900 K": [651, 453, 258, 84]}, "conductivity_over_relaxation_time_1e18_per_ohm_m_s": {"300 K": [0.032, 0.32, 3.2, 28], "600 K": [0.03, 0.3, 3.0, 27], "900 K": [0.028, 0.28, 2.8, 25]}, "fermi_level_below_the_valence_band_top_eV": {"300 K": [-0.1, -0.04, 0.03, 0.19], "600 K": [-0.26, -0.14, -0.02, 0.18], "900 K": [-0.45, -0.27, -0.08, 0.15]}, "conductivity_mass_in_electron_masses": {"300 K": [0.87, 0.87, 0.88, 1.0], "600 K": [0.93, 0.93, 0.94, 1.0], "900 K": [1.0, 1.0, 1.0, 1.1]}, "seebeck_mass_in_electron_masses": {"300 K": [1.7, 1.7, 1.8, 1.8], "600 K": [1.8, 1.8, 1.8, 1.9], "900 K": [1.8, 1.8, 1.8, 1.9]}, "highest_power_factor_over_relaxation_time_1e10_W_per_m_K2_s": {"300 K": 11, "600 K": 30, "900 K": 50}, "doping_at_that_power_factor_per_cm3": {"300 K": 2e+20, "600 K": 5e+20, "900 K": 9e+20}, "seebeck_coefficient_at_that_power_factor_microvolt_per_K": {"300 K": 134, "600 K": 139, "900 K": 149}, "gap_of_these_bands_eV": 2.73}, "ground_state": {"method": "r²SCAN", "program": "dft", "energy_above_hull_meV_per_atom": 0, "magnetic_order": "none"}, "notes_on_the_results": {"notes": ["The bands have a gap of 2.73 eV, against a gap of 2.73 eV without spin–orbit coupling.", "Within 0.3 eV of their top, the valence bands have maxima at H (one valley, shared by 3 bands). Valleys with a barrier of under 15 meV between them count as one."]}, "run_times": {"this_property": ["r²SCAN+SOC single point with band energies, 3 runs (14 atoms, 4×4×4 k-mesh): from 8 s (bands at 16 k-points) to 31 s (bands at 59 k-points) on 16 vCPUs (Intel Xeon), summing to 50 s.", "BoltzTraP2, band interpolation and Boltzmann transport (14 atoms, 9 bands, 51 irreducible k-points): 4 s on 4 vCPUs (AMD EPYC).", "BoltzTraP2, band interpolation and search for valleys (14 atoms, 9 bands, 51 irreducible k-points): 2 s on 4 vCPUs (AMD EPYC).", "Together these used 14 vCPU-minutes."]}}